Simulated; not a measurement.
{"material": "amorphous SiO₂/largely crystalline HfO₂ with an oxide layer of 50% Cs and 50% Nb", "family": "dipole layers between amorphous silica and largely crystalline hafnia", "design": {"dopant": "Cs", "codopant": "Nb", "share": 50}, "added_cations_1e14_per_cm2": {"Cs": 3.63, "Nb": 3.63}, "method": "Learned potentials made this structure. NEP89 quenched the two films, and PET-MAD relaxed them, and then, with every mass set to 25 u, melted the middle of the stack at 5000 K, held it at 3200 K for 4.5 ps, cooled it to 1400 K in 9 ps and then to 100 K, and relaxed it. r²SCAN at 500 eV (PAW, Γ point, dipole correction) then relaxed it for up to 12 steps, towards 0.12 eV/Å. Atoms tagged 0 stayed where the potentials put them, and those tagged 2 moved as one body. The undoped stacks' and crystalline oxides' values were calculated beforehand in the DFT code, with the same PAW files. A threshold shift is the vacuum step of a blank, which is the same stack with a layer of HfO₂, less this stack's.", "check_against_measurements": "This method missed its check: for six elements, differences between mean shifts were 0.32 V off, where 0.25 was allowed and predicting no change gives 0.44. That supports a large change's direction, and not its size. The other quantities are unchecked. No measured shift was compared for Cs. No measured shift was compared for Nb.", "limits": "There is no silicon channel, gate metal or fixed charge, and the layer was put at the interface by hand. The potentials have no explicit long-range electrostatics. PET-MAD's energies favour large dipoles more than r²SCAN's do, so it probably exaggerates differences between layers. The slab's free faces can set its gap. The melt's height is fixed by an assumed volume for each oxide, which the added thickness mostly repeats.", "note": "This is one small glass. Its step scatters from glass to glass by 0.6 to 1.2 V, depending on the layer, so only the mean of many is a prediction. A state's shares are as the DFT code divides it among the atoms, and another division would give other shares.", "zero_of_the_shifts": "The blank only adds HfO₂ to HfO₂, which should shift nothing, yet its vacuum step lies 0.26 ± 0.05 V from that of the stack with no layer, for an unknown cause. So the zero of these shifts is unsure by about that much, and those from the blank were mostly more negative than the measured ones.", "threshold_shift_of_all_cells_V": {"mean": -1.12, "standard_error": 0.103, "cells": 126, "mean_from_the_stack_with_no_layer": -0.86}, "r2SCAN": {"vacuum_step_hafnia_less_silica_eV": -0.672, "slab_gap_eV": 3.836, "highest_filled_state_shares": {"Si": 0.01, "O": 0.95, "Hf": 0.03, "Cs": 0.0, "Nb": 0.01}, "lowest_empty_state_shares": {"Si": 0.0, "O": 0.31, "Hf": 0.08, "Cs": 0.0, "Nb": 0.6}, "threshold_shift_V": -0.868, "largest_force_left_eV_per_angstrom": 0.119, "dopants": {"Cs": {"effective_coordination_number": 6.33, "oxygen_bond_angstrom": 3.153, "share_of_its_oxygens_on_Si": 0.37, "share_of_its_oxygens_on_Hf": 0.63}, "Nb": {"effective_coordination_number": 4.21, "oxygen_bond_angstrom": 1.895, "share_of_its_oxygens_on_Si": 0.39, "share_of_its_oxygens_on_Hf": 0.44}}, "Si_O_Si_bridges": 43, "oxygens_on_one_Si": 11, "O_O_bonds": 0}, "structure_from_the_learned_potentials": {"cell_angstrom": [10.5, 10.5, 31.0], "elements": "Si O Si O O O O Si Si Si O Si Si O O O O O Si O O O Si Si O O Si O O Si Si O Si O O O O O Si O O Si O O O O O Si Si O O O O Si Si O O O O O O Si Si O O O O Si O Si O O O Hf Hf O Hf Hf O Hf Hf O O O O O O O O O Hf Hf Hf O O O O O O O Hf Hf Hf Hf O O O O Hf O O O Hf O O Hf O O O O O Hf O O O O O Hf O O O O Hf O Hf Hf Hf Hf O O O O O Hf O Cs Nb O O Nb Nb O O Cs O O O O O Nb O Cs O Cs", "tags": "11111001000011011001110101010110000100111000010100101100000111001011101122211121121121111122211112121112121211111212221211212212111211111211122111111111111111111111", "positions_angstrom": [[6.557, 6.97, 9.982], [7.346, 6.118, 17.304], [0.265, 3.491, 10.446], [4.926, 2.053, 10.464], [7.226, 0.54, 10.029], [4.228, 0.771, 6.307], [3.615, 0.023, 8.662], [0.789, 6.418, 10.316], [8.544, 1.323, 6.423], [1.654, 8.799, 6.928], [7.317, 7.693, 6.405], [6.32, 3.353, 6.46], [7.343, 8.079, 12.09], [0.492, 2.366, 11.573], [10.498, 6.438, 8.849], [7.179, 6.376, 11.372], [9.235, 3.215, 10.049], [3.289, 8.769, 6.758], [4.272, 9.977, 7.277], [6.929, 8.475, 10.462], [0.92, 0.14, 12.717], [5.944, 8.093, 12.988], [1.027, 1.058, 6.139], [5.614, 3.174, 9.518], [3.034, 5.487, 8.324], [5.417, 2.579, 13.287], [7.544, 6.204, 7.047], [10.483, 7.34, 11.344], [8.376, 9.32, 8.288], [4.788, 1.716, 12.056], [8.126, 3.252, 11.27], [3.107, 3.1, 7.434], [0.102, 6.146, 7.269], [7.594, 2.522, 5.875], [7.888, 10.376, 6.008], [7.878, 1.84, 12.103], [9.104, 5.886, 6.74], [1.35, 9.315, 8.469], [2.438, 0.43, 13.267], [9.765, 0.216, 10.324], [0.341, 4.989, 11.078], [2.081, 4.222, 7.969], [1.308, 1.248, 7.744], [0.946, 4.78, 6.961], [2.177, 1.953, 5.36], [3.288, 9.563, 13.346], [8.712, 1.345, 8.068], [7.206, 0.398, 11.645], [7.343, 9.203, 7.008], [6.665, 4.953, 6.467], [6.867, 3.69, 10.382], [1.139, 9.95, 5.88], [7.943, 9.659, 12.331], [3.77, 5.819, 9.687], [8.544, 0.18, 9.192], [5.803, 9.532, 7.399], [6.145, 2.661, 7.938], [0.892, 7.412, 6.619], [7.179, 6.339, 8.626], [8.603, 4.296, 12.395], [1.355, 3.572, 9.272], [0.479, 0.763, 11.275], [2.012, 0.276, 8.856], [4.918, 3.121, 5.622], [2.434, 6.37, 10.513], [10.025, 1.533, 5.778], [1.796, 0.599, 10.366], [7.511, 4.67, 16.615], [4.553, 4.399, 9.848], [3.613, 2.255, 6.133], [4.915, 6.93, 9.836], [5.631, 0.298, 12.122], [1.906, 9.635, 23.791], [8.912, 7.963, 24.921], [0.173, 5.527, 23.312], [0.248, 6.318, 21.403], [8.864, 2.565, 22.687], [5.347, 2.632, 18.825], [8.922, 4.537, 23.818], [2.015, 2.818, 18.914], [3.665, 5.567, 19.523], [7.163, 6.718, 25.049], [3.666, 1.384, 18.813], [7.092, 1.048, 22.522], [5.41, 1.571, 24.495], [1.76, 1.819, 20.661], [8.839, 9.609, 19.914], [6.873, 4.221, 15.204], [0.133, 3.539, 18.598], [7.159, 1.466, 18.844], [3.653, 0.236, 24.328], [7.154, 0.235, 24.339], [5.41, 7.972, 24.914], [9.033, 6.467, 19.545], [3.647, 3.581, 22.291], [6.718, 3.814, 17.811], [3.559, 1.057, 22.47], [3.665, 9.158, 25.631], [8.917, 1.526, 20.923], [8.913, 1.567, 24.511], [0.025, 0.265, 20.497], [6.516, 2.187, 15.089], [1.944, 7.91, 21.081], [3.673, 5.53, 23.311], [3.705, 6.264, 21.407], [1.912, 1.571, 24.493], [7.165, 6.236, 21.326], [1.901, 7.064, 23.114], [7.074, 5.474, 19.324], [5.383, 1.768, 20.746], [3.609, 3.921, 18.129], [5.418, 6.865, 19.388], [1.906, 2.599, 22.658], [5.423, 4.544, 23.808], [1.914, 4.548, 20.016], [0.152, 0.233, 24.338], [5.403, 7.063, 23.108], [3.662, 6.716, 25.052], [1.905, 9.833, 19.986], [0.158, 9.153, 25.639], [2.918, 4.051, 15.063], [5.44, 7.889, 21.155], [7.152, 9.156, 25.64], [0.144, 8.886, 21.471], [1.922, 4.541, 23.81], [0.163, 6.712, 25.058], [7.171, 3.583, 22.325], [7.178, 5.528, 23.311], [0.043, 3.712, 21.987], [5.011, 2.197, 16.403], [5.405, 4.329, 19.94], [5.412, 9.636, 23.779], [3.688, 0.256, 20.561], [7.188, 8.84, 21.574], [10.236, 4.786, 20.115], [7.204, 0.285, 20.594], [5.412, 2.647, 22.693], [1.909, 7.967, 24.92], [2.383, 7.121, 19.276], [5.428, 9.766, 20.015], [0.246, 1.083, 22.517], [8.916, 7.06, 23.113], [8.906, 9.631, 23.794], [8.928, 7.812, 21.118], [3.669, 8.867, 21.56], [0.887, 5.69, 16.504], [8.798, 2.455, 18.06], [8.427, 7.415, 13.195], [2.546, 1.048, 14.765], [5.062, 9.329, 14.091], [3.144, 2.521, 15.867], [10.039, 1.111, 18.526], [8.436, 3.909, 19.696], [7.313, 9.058, 17.162], [4.649, 8.428, 15.543], [8.047, 1.77, 16.383], [1.724, 2.255, 16.98], [6.156, 0.192, 14.776], [9.012, 4.093, 16.836], [9.51, 6.027, 12.563], [3.22, 1.5, 12.338], [2.082, 9.475, 17.057], [0.077, 5.788, 13.893], [4.772, 5.462, 13.321]]}, "structure_after_r2SCAN": {"cell_angstrom": [10.5, 10.5, 31.0], "elements": "Si O Si O O O O Si Si Si O Si Si O O O O O Si O O O Si Si O O Si O O Si Si O Si O O O O O Si O O Si O O O O O Si Si O O O O Si Si O O O O O O Si Si O O O O Si O Si O O O Hf Hf O Hf Hf O Hf Hf O O O O O O O O O Hf Hf Hf O O O O O O O Hf Hf Hf Hf O O O O Hf O O O Hf O O Hf O O O O O Hf O O O O O Hf O O O O Hf O Hf Hf Hf Hf O O O O O Hf O Cs Nb O O Nb Nb O O Cs O O O O O Nb O Cs O Cs", "tags": "11111001000011011001110101010110000100111000010100101100000111001011101122211121121121111122211112121112121211111212221211212212111211111211122111111111111111111111", "positions_angstrom": [[6.533, 6.97, 9.971], [6.148, 6.218, 17.488], [0.25, 3.514, 10.444], [4.775, 2.083, 10.477], [7.209, 0.528, 10.023], [4.228, 0.771, 6.307], [3.615, 0.023, 8.662], [0.775, 6.431, 10.318], [8.544, 1.323, 6.423], [1.654, 8.799, 6.928], [7.317, 7.693, 6.405], [6.32, 3.353, 6.46], [7.23, 8.092, 12.084], [0.481, 2.375, 11.556], [10.498, 6.438, 8.849], [7.084, 6.362, 11.373], [9.22, 3.255, 10.045], [3.289, 8.769, 6.758], [4.272, 9.977, 7.277], [6.934, 8.47, 10.433], [0.77, 0.086, 12.67], [5.778, 8.109, 12.878], [1.027, 1.058, 6.139], [5.562, 3.16, 9.534], [3.034, 5.487, 8.324], [5.166, 2.635, 13.276], [7.544, 6.204, 7.047], [10.451, 7.367, 11.314], [8.376, 9.32, 8.288], [4.642, 1.693, 12.068], [8.104, 3.262, 11.27], [3.107, 3.1, 7.434], [0.102, 6.146, 7.269], [7.594, 2.522, 5.875], [7.888, 10.376, 6.008], [7.856, 1.852, 12.07], [9.104, 5.886, 6.74], [1.35, 9.315, 8.469], [2.199, 0.404, 13.406], [9.754, 0.211, 10.303], [0.347, 5.006, 11.088], [2.081, 4.222, 7.969], [1.308, 1.248, 7.744], [0.946, 4.78, 6.961], [2.177, 1.953, 5.36], [2.996, 9.51, 13.64], [8.712, 1.345, 8.068], [7.146, 0.431, 11.65], [7.343, 9.203, 7.008], [6.665, 4.953, 6.467], [6.829, 3.637, 10.38], [1.139, 9.95, 5.88], [7.826, 9.674, 12.363], [3.766, 5.847, 9.676], [8.544, 0.18, 9.192], [5.803, 9.532, 7.399], [6.145, 2.661, 7.938], [0.892, 7.412, 6.619], [7.179, 6.339, 8.626], [8.578, 4.33, 12.374], [1.351, 3.586, 9.274], [0.452, 0.773, 11.246], [2.012, 0.276, 8.856], [4.918, 3.121, 5.622], [2.425, 6.398, 10.502], [10.025, 1.533, 5.778], [1.784, 0.619, 10.357], [6.393, 4.771, 16.832], [4.561, 4.44, 9.852], [3.613, 2.255, 6.133], [4.894, 6.974, 9.771], [5.57, 0.34, 12.122], [0.658, 9.662, 23.902], [7.664, 7.99, 25.032], [-1.075, 5.554, 23.424], [-0.945, 6.332, 21.511], [7.612, 2.585, 22.784], [4.191, 2.62, 18.925], [7.674, 4.564, 23.93], [0.822, 2.754, 18.946], [2.454, 5.524, 19.662], [5.915, 6.746, 25.16], [2.48, 1.36, 18.878], [5.861, 1.081, 22.631], [4.163, 1.598, 24.607], [0.583, 1.8, 20.754], [7.6, 9.627, 20.046], [5.867, 4.29, 15.394], [-1.074, 3.479, 18.79], [5.967, 1.475, 18.956], [2.406, 0.263, 24.439], [5.907, 0.262, 24.451], [4.162, 7.999, 25.026], [7.809, 6.512, 19.697], [2.402, 3.615, 22.401], [5.581, 3.874, 17.98], [2.324, 1.093, 22.591], [2.417, 9.185, 25.742], [7.682, 1.554, 21.009], [7.665, 1.594, 24.623], [-1.181, 0.276, 20.612], [5.622, 2.25, 15.298], [0.71, 7.915, 21.172], [2.425, 5.557, 23.423], [2.449, 6.278, 21.514], [0.664, 1.598, 24.605], [5.899, 6.288, 21.446], [0.654, 7.092, 23.226], [5.847, 5.536, 19.466], [4.147, 1.78, 20.855], [2.455, 3.856, 18.165], [4.158, 6.889, 19.496], [0.666, 2.623, 22.772], [4.175, 4.571, 23.92], [0.732, 4.492, 20.062], [-1.096, 0.26, 24.45], [4.156, 7.091, 23.22], [2.415, 6.744, 25.163], [0.678, 9.814, 20.092], [-1.09, 9.18, 25.751], [2.192, 4.099, 15.175], [4.196, 7.921, 21.27], [5.904, 9.183, 25.751], [-1.088, 8.902, 21.594], [0.674, 4.568, 23.921], [-1.085, 6.74, 25.169], [5.92, 3.614, 22.444], [5.93, 5.555, 23.422], [-1.183, 3.736, 22.091], [4.074, 2.16, 16.582], [4.188, 4.338, 20.045], [4.164, 9.663, 23.89], [2.419, 0.284, 20.693], [5.934, 8.88, 21.7], [9.04, 4.814, 20.232], [5.96, 0.299, 20.703], [4.166, 2.674, 22.81], [0.661, 7.994, 25.031], [1.194, 7.098, 19.367], [4.168, 9.781, 20.118], [-0.994, 1.115, 22.623], [7.668, 7.087, 23.224], [7.658, 9.658, 23.905], [7.685, 7.856, 21.248], [2.423, 8.895, 21.683], [-0.181, 5.638, 16.593], [7.674, 2.511, 18.291], [8.323, 7.438, 13.183], [2.003, 1.14, 14.827], [4.849, 9.229, 14.09], [2.201, 2.616, 16.081], [8.892, 1.093, 18.681], [7.237, 3.965, 19.896], [7.278, 9.178, 17.078], [4.667, 8.15, 15.455], [7.119, 1.869, 16.566], [0.577, 2.418, 16.945], [5.589, 0.241, 14.879], [7.893, 4.235, 17.127], [9.446, 6.081, 12.524], [3.115, 1.332, 12.443], [2.622, 9.039, 17.404], [0.009, 5.874, 13.859], [4.136, 5.533, 13.377]]}, "run_times": ["melt and quench of 2 cells with the learned potential PET-MAD, 64 runs (164 atoms): 2,175 to 7,073 s each on 4 vCPUs (AMD EPYC, Intel Xeon).", "r²SCAN relaxation, 127 runs (164 atoms): 113 to 1,420 s each on 16 vCPUs (AMD EPYC, Intel Xeon).", "HSE06 single point, 4 runs (164 atoms): 481 to 994 s each on 16 vCPUs (AMD EPYC, Intel Xeon)."]}